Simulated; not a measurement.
{"material": "amorphous SiO₂/largely crystalline HfO₂ with an oxide layer of 50% La and 50% Lu", "family": "dipole layers between amorphous silica and largely crystalline hafnia", "design": {"dopant": "La", "codopant": "Lu", "share": 50}, "added_cations_1e14_per_cm2": {"La": 3.63, "Lu": 3.63}, "method": "Learned potentials made this structure. NEP89 quenched the two films, and PET-MAD relaxed them, and then, with every mass set to 25 u, melted the middle of the stack at 5000 K, held it at 3200 K for 4.5 ps, cooled it to 1400 K in 9 ps and then to 100 K, and relaxed it. r²SCAN at 500 eV (PAW, Γ point, dipole correction) then relaxed it for up to 12 steps, towards 0.12 eV/Å. Atoms tagged 0 stayed where the potentials put them, and those tagged 2 moved as one body. The undoped stacks' and crystalline oxides' values were calculated beforehand in the DFT code, with the same PAW files. A threshold shift is the vacuum step of a blank, which is the same stack with a layer of HfO₂, less this stack's.", "check_against_measurements": "This method missed its check: for six elements, differences between mean shifts were 0.32 V off, where 0.25 was allowed and predicting no change gives 0.44. That supports a large change's direction, and not its size. The other quantities are unchecked. No measured shift was compared for Lu.", "limits": "There is no silicon channel, gate metal or fixed charge, and the layer was put at the interface by hand. The potentials have no explicit long-range electrostatics. PET-MAD's energies favour large dipoles more than r²SCAN's do, so it probably exaggerates differences between layers. The slab's free faces can set its gap. The melt's height is fixed by an assumed volume for each oxide, which the added thickness mostly repeats.", "note": "This is one small glass. Its step scatters from glass to glass by 0.6 to 1.2 V, depending on the layer, so only the mean of many is a prediction. A state's shares are as the DFT code divides it among the atoms, and another division would give other shares.", "zero_of_the_shifts": "The blank only adds HfO₂ to HfO₂, which should shift nothing, yet its vacuum step lies 0.26 ± 0.05 V from that of the stack with no layer, for an unknown cause. So the zero of these shifts is unsure by about that much, and those from the blank were mostly more negative than the measured ones.", "threshold_shift_of_all_cells_V": {"mean": -0.413, "standard_error": 0.068, "cells": 128, "mean_from_the_stack_with_no_layer": -0.148}, "r2SCAN": {"vacuum_step_hafnia_less_silica_eV": -0.458, "slab_gap_eV": 4.204, "highest_filled_state_shares": {"O": 0.95, "Si": 0.0, "Hf": 0.05, "Lu": 0.0, "La": 0.0}, "lowest_empty_state_shares": {"O": 0.57, "Si": 0.1, "Hf": 0.03, "Lu": 0.03, "La": 0.26}, "threshold_shift_V": -0.837, "largest_force_left_eV_per_angstrom": 0.062, "dopants": {"La": {"effective_coordination_number": 4.42, "oxygen_bond_angstrom": 2.38, "share_of_its_oxygens_on_Si": 0.59, "share_of_its_oxygens_on_Hf": 0.35}, "Lu": {"effective_coordination_number": 5.08, "oxygen_bond_angstrom": 2.221, "share_of_its_oxygens_on_Si": 0.3, "share_of_its_oxygens_on_Hf": 0.65}}, "Si_O_Si_bridges": 42, "oxygens_on_one_Si": 12, "O_O_bonds": 0}, "structure_from_the_learned_potentials": {"cell_angstrom": [10.5, 10.5, 29.0], "elements": "O O Si O O O O Si O O O Si O O O Si O Si Si O O O O O O O Si O Si Si O O O Si O O Si O Si O Si O O O O Si O O Si O Si O O O O Si O O Si O O Si Si O O Si Si O Si Si O O O O Hf O O O O O O O O O Hf Hf O Hf Hf O O Hf O Hf O O O Hf O Hf Hf O O O O O O Hf Hf O O O Hf Hf O O Hf O Hf O O Hf O O O Hf O O O O Hf Hf O Hf O O O Hf O O O O Hf Hf O Lu O O Lu La O O O O La O Lu La O La O O O Lu", "tags": "10001001100001100100101100100110101011111001100111110011100001001111001122121112221222121112211211212121222122111212121122221221111222112111212111111111111111111111", "positions_angstrom": [[6.475, 9.082, 9.781], [10.329, 9.98, 5.325], [3.38, 1.358, 6.028], [6.757, 5.049, 8.222], [0.498, 9.031, 9.884], [6.169, 8.656, 5.525], [4.841, 9.188, 7.707], [3.744, 8.559, 11.943], [5.928, 8.65, 15.32], [3.032, 5.545, 5.1], [8.821, 7.913, 5.401], [7.364, 7.682, 6.068], [7.902, 3.769, 6.253], [8.654, 7.614, 10.085], [3.14, 2.382, 10.314], [0.332, 0.782, 6.143], [10.494, 8.426, 7.433], [4.121, 2.102, 9.053], [10.331, 9.633, 8.522], [9.469, 2.91, 8.249], [8.418, 1.862, 10.512], [4.723, 3.605, 8.849], [5.261, 5.783, 10.213], [5.062, 0.805, 9.427], [10.488, 4.592, 6.545], [1.016, 7.548, 5.134], [9.684, 2.627, 9.865], [3.54, 8.05, 5.762], [9.413, 3.357, 6.688], [4.971, 5.681, 11.814], [9.709, 4.169, 10.66], [0.295, 0.471, 7.747], [6.618, 3.595, 10.617], [10.304, 8.426, 5.803], [4.222, 4.224, 12.097], [1.853, 0.997, 5.708], [7.302, 2.394, 11.584], [3.895, 6.902, 12.152], [5.692, 7.143, 16.067], [7.91, 3.21, 12.834], [2.905, 3.298, 11.663], [9.912, 2.078, 5.821], [6.963, 6.157, 5.765], [6.293, 5.838, 12.658], [0.994, 4.958, 9.06], [3.625, 4.202, 5.866], [1.872, 6.428, 7.265], [2.268, 8.878, 12.413], [7.806, 8.558, 9.052], [4.04, 9.064, 10.413], [5.905, 4.486, 9.478], [0.46, 1.813, 10.335], [3.558, 1.579, 7.635], [3.666, 2.724, 5.176], [5.176, 10.199, 17.961], [5.051, 9.682, 9.275], [3.294, 8.77, 15.394], [4.324, 0.111, 5.561], [2.386, 6.914, 5.782], [5.187, 4.408, 6.233], [7.48, 7.823, 7.668], [10.03, 8.093, 10.881], [4.714, 9.126, 6.106], [2.556, 3.998, 7.089], [6.552, 1.095, 12.142], [0.571, 5.076, 10.587], [4.592, 9.492, 14.76], [2.67, 2.218, 12.821], [6.7, 4.818, 6.61], [1.29, 4.928, 7.501], [0.191, 6.578, 11.182], [8.747, 9.851, 8.797], [6.373, 5.695, 23.836], [1.123, 8.449, 22.075], [3.136, 3.315, 18.414], [1.115, 5.722, 21.884], [1.82, 6.514, 16.207], [5.061, 7.524, 17.548], [8.155, 4.639, 18.165], [4.627, 8.451, 22.064], [4.626, 0.476, 21.879], [6.373, 0.445, 23.831], [9.8, 5.357, 14.986], [2.871, 5.697, 23.83], [9.876, 9.569, 22.373], [8.121, 1.732, 23.468], [2.906, 4.524, 20.202], [8.122, 6.981, 23.466], [1.108, 0.422, 19.768], [2.682, 1.591, 19.244], [0.504, 0.49, 14.292], [4.623, 1.734, 23.462], [4.622, 3.2, 22.073], [4.508, 0.48, 19.714], [6.382, 4.514, 20.156], [9.873, 8.134, 23.9], [6.201, 7.064, 19.967], [6.472, 8.674, 18.672], [6.371, 8.137, 23.887], [4.576, 5.945, 19.74], [4.623, 6.986, 23.457], [9.66, 9.118, 12.049], [6.371, 2.886, 23.897], [4.981, 0.526, 15.014], [1.119, 3.197, 22.072], [9.87, 5.692, 23.836], [8.129, 8.446, 22.075], [9.7, 8.831, 18.402], [9.868, 4.316, 22.366], [9.87, 2.884, 23.893], [8.292, 7.457, 18.762], [9.832, 4.852, 20.16], [7.963, 5.805, 19.82], [2.869, 4.317, 22.366], [7.816, 2.073, 18.109], [2.876, 8.136, 23.887], [10.1, 0.37, 15.919], [9.876, 0.444, 23.845], [6.389, 3.527, 18.123], [2.918, 6.936, 19.267], [2.87, 2.886, 23.893], [2.876, 9.569, 22.362], [8.128, 0.47, 21.888], [4.624, 5.721, 21.88], [10.066, 9.588, 20.201], [1.121, 1.733, 23.465], [2.877, 0.445, 23.829], [10.275, 2.316, 16.631], [4.76, 6.187, 15.192], [6.138, 9.783, 20.263], [9.586, 3.068, 18.344], [6.373, 4.318, 22.367], [8.119, 3.193, 22.073], [1.12, 6.983, 23.464], [10.372, 1.943, 19.67], [0.85, 10.081, 17.843], [8.12, 5.72, 21.884], [1.19, 5.732, 19.684], [5.021, 2.321, 19.022], [2.892, 9.776, 20.196], [1.118, 0.474, 21.884], [9.921, 8.707, 16.253], [6.379, 9.569, 22.362], [8.977, 7.046, 15.584], [4.781, 9.186, 13.09], [2.91, 6.688, 14.402], [4.633, 4.747, 18.123], [8.36, 7.54, 13.862], [6.634, 0.762, 16.617], [7.531, 9.778, 13.206], [7.94, 9.784, 17.799], [0.502, 7.257, 18.57], [1.134, 4.301, 18.215], [5.933, 2.832, 16.325], [1.103, 0.41, 12.121], [2.478, 4.657, 14.331], [1.13, 4.444, 15.899], [8.47, 5.32, 12.772], [1.738, 4.432, 11.474], [4.212, 3.047, 14.676], [2.82, 3.044, 16.5], [7.189, 6.602, 16.31], [8.235, 0.349, 15.169], [2.388, 8.06, 17.472]]}, "structure_after_r2SCAN": {"cell_angstrom": [10.5, 10.5, 29.0], "elements": "O O Si O O O O Si O O O Si O O O Si O Si Si O O O O O O O Si O Si Si O O O Si O O Si O Si O Si O O O O Si O O Si O Si O O O O Si O O Si O O Si Si O O Si Si O Si Si O O O O Hf O O O O O O O O O Hf Hf O Hf Hf O O Hf O Hf O O O Hf O Hf Hf O O O O O O Hf Hf O O O Hf Hf O O Hf O Hf O O Hf O O O Hf O O O O Hf Hf O Hf O O O Hf O O O O Hf Hf O Lu O O Lu La O O O O La O Lu La O La O O O Lu", "tags": "10001001100001100100101100100110101011111001100111110011100001001111001122121112221222121112211211212121222122111212121122221221111222112111212111111111111111111111", "positions_angstrom": [[6.428, 9.094, 9.781], [10.329, 9.98, 5.325], [3.38, 1.358, 6.028], [6.757, 5.049, 8.222], [0.449, 9.024, 9.898], [6.169, 8.656, 5.525], [4.841, 9.188, 7.707], [3.563, 8.573, 11.806], [5.429, 8.923, 15.228], [3.032, 5.545, 5.1], [8.821, 7.913, 5.401], [7.364, 7.682, 6.068], [7.902, 3.769, 6.253], [8.594, 7.627, 10.078], [3.017, 2.366, 10.201], [0.332, 0.782, 6.143], [10.494, 8.426, 7.433], [4.108, 2.108, 9.043], [10.331, 9.633, 8.522], [9.469, 2.91, 8.249], [8.282, 1.84, 10.37], [4.723, 3.605, 8.849], [5.263, 5.814, 10.215], [5.051, 0.824, 9.424], [10.488, 4.592, 6.545], [1.016, 7.548, 5.134], [9.586, 2.63, 9.856], [3.54, 8.05, 5.762], [9.413, 3.357, 6.688], [4.806, 5.662, 11.78], [9.548, 4.187, 10.582], [0.295, 0.471, 7.747], [6.601, 3.672, 10.651], [10.304, 8.426, 5.803], [3.992, 4.233, 11.941], [1.853, 0.997, 5.708], [7.258, 2.394, 11.518], [3.82, 6.955, 12.018], [5.052, 7.403, 15.882], [8.014, 3.111, 12.742], [2.708, 3.275, 11.521], [9.912, 2.078, 5.821], [6.963, 6.157, 5.765], [6.004, 5.604, 12.8], [0.88, 5.019, 9.021], [3.625, 4.202, 5.866], [1.872, 6.428, 7.265], [2.04, 8.705, 12.281], [7.769, 8.584, 9.047], [3.9, 9.096, 10.298], [5.891, 4.512, 9.478], [0.343, 1.819, 10.381], [3.558, 1.579, 7.635], [3.666, 2.724, 5.176], [4.571, 10.482, 17.693], [5.012, 9.706, 9.26], [2.798, 9.124, 15.13], [4.324, 0.111, 5.561], [2.386, 6.914, 5.782], [5.187, 4.408, 6.233], [7.48, 7.823, 7.668], [9.959, 8.096, 10.889], [4.714, 9.126, 6.106], [2.556, 3.998, 7.089], [6.403, 1.15, 12.018], [0.403, 5.088, 10.533], [4.16, 9.789, 14.562], [2.462, 2.253, 12.723], [6.7, 4.818, 6.61], [1.29, 4.928, 7.501], [0.079, 6.572, 11.187], [8.736, 9.855, 8.776], [5.795, 6.012, 23.548], [0.545, 8.766, 21.788], [2.598, 3.623, 18.187], [0.536, 6.038, 21.596], [1.289, 6.857, 15.95], [4.356, 7.801, 17.336], [7.612, 4.971, 17.893], [4.049, 8.768, 21.776], [4.047, 0.793, 21.591], [5.795, 0.762, 23.544], [9.229, 5.553, 14.946], [2.292, 6.013, 23.542], [9.297, 9.886, 22.085], [7.543, 2.049, 23.181], [2.351, 4.839, 19.926], [7.544, 7.298, 23.178], [0.522, 0.753, 19.498], [2.114, 1.897, 18.98], [-0.002, 0.652, 14.132], [4.045, 2.051, 23.174], [4.043, 3.516, 21.785], [3.92, 0.781, 19.434], [5.821, 4.837, 19.876], [9.294, 8.451, 23.613], [5.652, 7.38, 19.681], [5.877, 8.992, 18.394], [5.792, 8.453, 23.6], [4.019, 6.269, 19.456], [4.044, 7.303, 23.169], [9.579, 9.089, 12.07], [5.792, 3.203, 23.609], [4.518, 0.827, 14.804], [0.54, 3.514, 21.785], [9.292, 6.009, 23.548], [7.551, 8.763, 21.788], [9.123, 9.133, 18.14], [9.29, 4.633, 22.078], [9.291, 3.201, 23.606], [7.729, 7.74, 18.421], [9.265, 5.156, 19.876], [7.397, 6.128, 19.541], [2.291, 4.634, 22.078], [7.3, 2.405, 17.88], [2.298, 8.452, 23.599], [9.6, 0.711, 15.772], [9.298, 0.76, 23.557], [5.862, 3.839, 17.887], [2.342, 7.247, 19.047], [2.292, 3.202, 23.605], [2.298, 9.885, 22.074], [7.55, 0.787, 21.6], [4.046, 6.038, 21.592], [9.499, 9.909, 19.925], [0.543, 2.049, 23.177], [2.299, 0.761, 23.542], [9.776, 2.672, 16.385], [4.139, 6.511, 14.938], [5.56, 10.088, 19.979], [9.056, 3.427, 18.096], [5.795, 4.634, 22.079], [7.541, 3.51, 21.785], [0.542, 7.3, 23.177], [9.824, 2.298, 19.424], [0.23, 10.448, 17.546], [7.542, 6.037, 21.596], [0.628, 6.061, 19.423], [4.466, 2.616, 18.75], [2.297, 10.081, 19.897], [0.54, 0.791, 21.596], [9.249, 8.963, 16.017], [5.801, 9.886, 22.074], [8.339, 7.215, 15.547], [4.448, 9.4, 12.928], [2.304, 7.038, 14.093], [4.092, 5.05, 17.852], [7.845, 7.628, 13.771], [6.116, 1.079, 16.402], [7.352, 9.897, 13.145], [7.355, 10.12, 17.612], [-0.052, 7.586, 18.318], [0.596, 4.634, 17.962], [5.463, 3.165, 16.075], [0.941, 0.408, 12.135], [1.902, 4.982, 14.054], [0.637, 4.743, 15.691], [8.224, 5.306, 12.75], [1.557, 4.393, 11.36], [3.755, 3.445, 14.525], [2.294, 3.352, 16.275], [6.504, 6.789, 16.187], [7.742, 0.668, 15.032], [1.908, 8.37, 17.224]]}, "run_times": ["melt and quench of 2 cells with the learned potential PET-MAD, 64 runs (164 atoms): 2,017 to 5,329 s each on 4 vCPUs (AMD EPYC, Intel Xeon).", "r²SCAN relaxation, 128 runs (164 atoms): 129 to 757 s each on 16 vCPUs (AMD EPYC, Intel Xeon).", "HSE06 single point, 4 runs (164 atoms): 446 to 732 s each on 16 vCPUs (AMD EPYC, Intel Xeon)."]}